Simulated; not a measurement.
{"formula": "ZnInGaO4", "space_group": "R3m", "property": "point defect", "of": {"defect": "interstitial P"}, "method": {"name": "DD-RSH-CAM supercell at one k-point, with the atoms relaxed from where r²SCAN left them after a search in PBEsol, and corrected for its size, with r²SCAN's changes of energy in a larger supercell of 175 atoms", "program": "VASP 6.6.1, with our DFT code for the band gap and the permittivities, and pydefect 0.10.1 for the correction", "known_error": "This sort of defect wasn't checked systematically, but donors' levels deeper than 0.1 eV were 0.4 eV from measured ones on average, and anion vacancies' 0.2 eV; those tests had no larger supercell and no relaxation in the hybrid. This method failed a later check on impurities of many sorts, though it would have passed without the cases in Ge. It missed 6 of 24 measured levels, and we allowed at most a fifth. With each missed one put at a band edge, it was off by 19% of the gap on average, and a guess of mid-gap by 28%. That leaves out 82 more, which it hadn't settled or hadn't been run for. Of the 17 in hosts other than Ge it missed 3, and was off by 14%, against that guess's 25%."}, "notes": ["Charges from +5 to −3 were calculated, in a supercell of 63 atoms whose images lie 9.9 Å apart. There, at one mean-value k-point, away from Γ, VASP relaxed 66 defect structures with PBEsol, and then, with r²SCAN, the best at each charge that the defect held. A relaxation stops, often at its first step in the second functional, once it is predicted to gain under 4 meV more in the first or 8 meV in the second, and that gain is counted. One that runs out of steps may have up to 50 meV left. The size correction (after Kumagai and Oba) uses a static permittivity of 9.4 to 13.0 by axis.", "Only its likeliest places were calculated, so a lower one may have been missed.", "The remaining notes are on the crystal's structure and ground state.", "The gap of an oxide of Zn, Cd, In or tetravalent Sn in r²SCAN is often half the real one."], "caution": "Some of these results are doubtful; see the notes after them.", "values": {"stable_charges": null, "transition_levels": null}, "structure": {"cell": {"a": 3.311, "c": 25.764}, "sites": [["Zn", "3a", 0, 0, 0], ["In", "3a", 0, 0, 0.2157], ["Ga", "3a", 0, 0, 0.4316], ["O", "3a", 0, 0, 0.0977], ["O", "3a", 0, 0, 0.3553], ["O", "3a", 0, 0, 0.5074], ["O", "3a", 0, 0, 0.9235]], "relaxed_in": "r²SCAN", "starting_structure": "a calculated one from the Materials Project"}, "ground_state": {"method": "r²SCAN", "program": "our DFT code", "energy_above_hull_meV_per_atom": 22, "magnetic_order": "none"}, "notes_on_the_results": {"notes": ["VASP then relaxed the perfect cell and nine of the defect's structures in DD-RSH-CAM, on the same lattice. The perfect cell's atoms moved by up to 0.02 Å, which gained 0.05 eV, and the defect's structures were given the same moves beforehand. The valence-band top is the perfect cell's highest level, moved by r²SCAN's step from its k-point to the true top. The gap of 4.47 eV is DD-RSH-CAM's by our DFT code on r²SCAN's structure, plus the 0.05 eV by which relaxing widened it at the cell's k-point. DD-RSH-CAM's share of exact exchange falls from 100% at short range to 24% at long range, which is the inverse of the crystal's electronic permittivity, and is half way between at 0.3 Å.", "With r²SCAN, VASP also relaxed the states that are stable or nearly so in a larger supercell, of 175 atoms whose images lie 12.8 Å apart, and corrected them likewise. That changed their energies by −0.37 eV at +5, −0.29 eV at +4, −0.12 eV at +3 and −0.18 eV at +1. DD-RSH-CAM wasn't run in that cell, and its energies at those charges are given the same changes. A still larger cell might move a level by up to as much again, either way.", "Its levels in DD-RSH-CAM aren't settled, since at a charge of +4 a carrier has a wide orbital, which in so small a cell gains up to 0.5 eV too much by exchange with itself.", "Counting from the valence-band top, the study from r²SCAN's energies, in HSE06's gap of 3.0 eV, has (+5/+3) at 2.05 eV; (+3/+2) not settled; (+2/+1) not settled; (+1/0) shallow, about 0.029 eV from the conduction-band bottom by a hydrogen-like model. That puts (+5/+3) 0.96 eV below HSE06's conduction-band bottom. Not all of that study's levels are settled.", "These further numbers aren't settled. By DD-RSH-CAM's own states, at +5, +4, +3, +2, +1, 0 and −1, (+5/+4) lies 1.08 eV below the conduction-band bottom, (+4/+3) lies 0.89 eV below the conduction-band bottom and (+3/+1) lies 0.44 eV below the conduction-band bottom. The energy of so spread an electron depends on the cell. At its one k-point, the perfect crystal's lowest empty level lies 0.99 eV above the conduction-band bottom, and the electron gains up to 0.48 eV by exchange with itself.", "This defect has no settled list of stable charges in HSE06 or DD-RSH-CAM, so the functionals aren't compared on those, or on whether it has donor or acceptor levels. The one level that can be compared is (+5/+3): r²SCAN and HSE06 put it 68% and 72% of the way up their gaps, and differ by 4% of the gap. Levels that aren't settled in r²SCAN, HSE06 or DD-RSH-CAM are left out of this comparison, and the functionals may differ more on those. These results aren't independent: each hybrid starts from r²SCAN's structures and spins and tries no other charge, and r²SCAN takes HSE06's band edges.", "Across a series of dopants between the atoms in this crystal, r²SCAN, HSE06 and DD-RSH-CAM agree on the trend of the levels that all three give as values. Among 9 dopants, 10 pairs of those levels have the same charges and lie at least 5% of the gap apart in some functional, and all three put 10 of these pairs in the same order. That leaves out any level that one of them doesn't settle, on which they may agree less. On whether a dopant can turn positive, negative, both or neither anywhere in the gap, they agree for 8 of the 9 whose stable charges all three give."]}, "run_times": {"this_property": ["Our DFT code, r²SCAN DFPT permittivity and Born charges with their ground state (7 atoms, 256 k-points, further k-points of its own for the field's response): 12 s on 16 vCPUs (AMD EPYC).", "Our DFT code, RPA@r²SCAN dielectric matrix at one q-point with its ground state (7 atoms, 16 k-points, 732 empty bands, 150 eV screening cutoff): 9 s on 4 vCPUs (AMD EPYC).", "Our DFT code, DD-RSH-CAM single point (7 atoms, 121 k-points): 15 s on 16 vCPUs (AMD EPYC).", "Our DFT code, DD-RSH-CAM's screened stand-in single point with band energies (7 atoms, 121 k-points, bands at 3 k-points): 36 s on 16 vCPUs (AMD EPYC).", "Our DFT code, r²SCAN single point (7 atoms, 121 k-points): 4 s on 4 vCPUs (AMD EPYC).", "Our DFT code, HSE06 single point with band energies (7 atoms, 121 k-points, bands at 3 k-points): 31 s on 16 vCPUs (AMD EPYC).", "Our DFT code, r²SCAN single point with band energies (7 atoms, 432 k-points, bands at 4 k-points): 5 s on 4 vCPUs (AMD EPYC).", "Our DFT code, r²SCAN DFPT Γ-point phonons, permittivity and Born charges with their ground state (7 atoms, 256 k-points, further k-points of its own for the field's response): 15 s on 16 vCPUs (AMD EPYC).", "pydefect, finite-size charge corrections, 81 runs: 2 to 4 s each on 4 vCPUs (AMD EPYC), summing to 3.8 min.", "Its runs, timed or not, include those on the perfect crystal, and the semilocal search for the defect's structures."]}}